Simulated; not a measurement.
{"formula": "MnPtCuZn", "space_group": "F-43m", "property": "orbital make-up of the electronic states", "method": {"name": "r²SCAN, with Löwdin's projections of the states", "program": "our DFT code", "known_error": "In our tests on 61 crystals, our DFT code and VASP agreed within 0.05 eV on a centre and 1 point on a share nine times in ten, but another choice of orbitals often changes a share by 10 to 60% of itself, and typically moves a centre by 0.1 eV, or by 0.3 for an early metal's d and 0.7 for a metal's p."}, "notes": ["Our DFT code projects the states on free atoms' orbitals, made orthogonal by Löwdin's method, and our own script averages over energy, so counts and shares are approximate.", "A shell's centre is the mean energy of the middle 80% of its filled states, over all its element's atoms, and its marks are the means around their 10% and 90% points. Its count includes its share of the bonds, so a formally empty shell has one too.", "In our tests against measurement (in arXiv:1505.05245 and arXiv:2007.11150), r²SCAN put the d states of Zn and Cd 1.6 to 3.2 eV too high.", "Energies are from the Fermi level, and states are counted down to −12 eV, or −17 for Zn 3d. A shell may have gaps between its marks, so its centre is a mean and needn't be a level. Weight in a distant band can pull a mark far out, and the centre too.", "Densities of states are of both spins, and are converged to about 5%, except beside narrow peaks and in dips. Those at the Fermi level are averaged over about 0.1 eV, so beside a steep edge they take in its tail.", "These states are calculated without spin–orbit coupling, which would split Pt 5d.", "The remaining notes are on the crystal's structure and ground state.", "r²SCAN can give a metal moments that are too large, or that the real one lacks, and can choose the wrong order."], "caution": "Some of these results are doubtful; see the notes after them.", "values": {"filled_shells": {"Mn 3d": {"electrons_per_atom": 5.6, "centre_eV": -3.45, "lower_mark_eV": -5.2, "upper_mark_eV": -1.6}, "Pt 5d": {"electrons_per_atom": 9.3, "centre_eV": -3.62, "lower_mark_eV": -5.8, "upper_mark_eV": -1.7}, "Cu 3d": {"electrons_per_atom": 9.8, "centre_eV": -2.95, "lower_mark_eV": -4.5, "upper_mark_eV": -1.8}, "Zn 3d": {"electrons_per_atom": 10.0, "centre_eV": -7.63, "lower_mark_eV": -7.8, "upper_mark_eV": -6.8}}, "states_at_the_fermi_level_per_eV_per_atom": 0.28, "mean_states_per_eV_per_atom_in_ranges_from_the_fermi_level": {"−1.5 to 0 eV": 0.39, "−0.3 to 0 eV": 0.3, "0 to 0.3 eV": 0.26, "0 to 1.5 eV": 0.49}, "shares_at_the_fermi_level_percent": {"Mn 3d": 30, "Pt 5d": 16, "Cu 3d": 7, "Zn 3d": 1, "the rest": 47}, "states_at_the_fermi_level_per_eV_per_atom_of_its_element": {"Mn 3d": 0.33, "Pt 5d": 0.18, "Cu 3d": 0.072, "Zn 3d": 0.006}}, "structure": {"cell": {"a": 6.023}, "sites": [["Mn", "4a", 0, 0, 0], ["Pt", "4b", 0.5, 0.5, 0.5], ["Cu", "4c", 0.25, 0.25, 0.25], ["Zn", "4d", 0.75, 0.75, 0.75]], "relaxed_in": "r²SCAN", "starting_structure": "a calculated one from the Open Quantum Materials Database"}, "ground_state": {"method": "r²SCAN", "program": "our DFT code", "energy_above_hull_meV_per_atom": 74, "magnetic_order": "antiferromagnetic"}, "notes_on_the_results": {"notes": ["Within 1.5 eV of the Fermi level the density of states, per eV and atom and averaged over about 0.1 eV, is highest (0.88) at the upper end of that range. Within 1.5 eV of the Fermi level it is lowest (0.26) at +0.15 eV.", "The rest of the states lies in shells that aren't named, such as most elements' outer s, or in no orbital, as between the atoms. At the Fermi level it is so large that the named shells are a poor description. Most metals' empty p shells aren't projected on, so their neighbours' counts and shares take in part of that weight.", "The remaining notes are on the crystal's structure and ground state.", "In its magnetic order, a distortion strains the crystal by up to 0.3%, which is averaged out in the structure that is given."]}, "run_times": {"this_property": ["Our DFT code, r²SCAN single point with density of states (8 atoms, 10×10×10 k-mesh, 18×18×18 k-mesh for the density of states, spin-polarised): 44 s on 16 vCPUs (AMD EPYC)."]}}